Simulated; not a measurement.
{"step": "MoO2* → MoO* + O*", "face": "β-Mo₂N(001)", "about": "Part of a network of reactions for the thermal atomic layer deposition of Mo2N on itself. The slab was cut from the crystal at rev-vdW-DF2's lattice (a = 4.244, c = 7.987 Å), and is 10.3 Å thick, with its lowest 67% of atoms held and Mo and N outermost. In rev-vdW-DF2 it had the lowest surface energy of 12 endings with the film's own formula, of 8 low-index faces that aren't polar, each in its smallest cell. In rev-vdW-DF2's tests of this slab with Cl, CO and an adatom, a finer k-mesh than the energies' moved an energy of adsorption by up to 0.03 eV (1.3%), a wider cell (where the site was the same) by 0.01 eV (0.4%), and more held layers by 0.01 eV (0.6%), where the percentages are of those energies' mean size. In rev-vdW-DF2 3.5% of the bulk crystal's phonon modes are imaginary, down to 125i cm⁻¹, so it may distort, though this slab didn't. By that functional's static energies this ending would take up more N wherever the film is stable, so a lone fragment here binds to a face that would probably be partly covered. Vibrations are taken on a rigid slab, so by the reduced mass the stretch of a bond to one of its N, other than H's, can be a quarter or more too low. The film is taken to be this form of the crystal, though it may grow in another, or be amorphous.", "method": "Plane-wave PAW DFT in our DFT code. rev-vdW-DF2 made the structures and vibrations, from starts that learned potentials proposed, and r²SCAN+rVV10, optB88-vdW and RPBE are single points on those structures. optB88-vdW is close kin to rev-vdW-DF2, so their agreement shows little, and RPBE has no dispersion, so it binds large fragments too weakly. A star marks what is adsorbed. Each fragment is alone in its cell on a clean face, where a film that grows is crowded and rough. Energies are electronic, with no zero-point energy unless they say so. The slab is Mo72N36, with its lowest 72 atoms held, in a cell of 1.08 nm² by 25 Å, with a dipole correction. Its k-mesh is 2×2 shifted for structures and 3×3 shifted for energies, which are extrapolated from a Gaussian smearing of 0.2 eV. Each energy had a search for lower electronic states. rev-vdW-DF2's also tested for a magnet, and the other methods have spin only where it found one. Wavenumbers are with the slab held still, so by the reduced mass the stretch of a bond to one of its atoms is too low, by up to about half where that atom is much the lighter. Reactants and products are each at their lowest found, and apart, from runs that aren't among those timed here. Atoms count as bonded within 1.22 times the sum of their covalent radii plus 0.1 Å, and hollows of different stacking aren't told apart.", "search": "The learned potential PET-MAD began 18 scans and 40 guesses with the bonds half made, and refined the lowest, which it also tried at 24 other places. Another learned potential climbed from 32 copies of the lowest tops. DFT tried 4 of the lowest paths, and a lower one may exist. Moves between sites and conformers are taken to be faster than the step. One calculator jumped between all these structures, which is the likely cause of any warning on its trajectory's energy.", "known_errors": ["Against 15 barriers of small molecules on Ru, Rh, Ir and NiAl, derived from measurements (three are those of functionals that match molecular beams, one of them RPBE), the mean absolute error was 0.41 eV (46% of the mean size) in rev-vdW-DF2, 0.50 (55%) in r²SCAN+rVV10, 0.35 (39%) in optB88-vdW and 0.16 (18%) in RPBE. On average rev-vdW-DF2 put the 7 from the gas 0.56 eV (77%) too low, the 5 splittings on the surface 0.29 eV (31%) too low and the 3 recombinations 0.28 eV (22%) too high. In rev-vdW-DF2, 29 differences between them of over 0.2 eV (0.87 on average) were 58% off, and 86% had the right sign. So rev-vdW-DF2 missed our pass mark (0.2 eV and 25%, with differences under 50% off and 85% right in sign). RPBE met it. Trends between faces are barely tested. No measured case had a halogen, a precursor or a large ligand, or was on Mo or a silicide.", "In all 26 whole reactions that were checked against tabulated enthalpies (of metal halides, carbonyls and RuO₄), all four methods put the way from the gaseous precursor to the film too far uphill, by a mean 1.6 to 1.9 eV a molecule (47% to 57% of the mean size). Their spread doesn't show this error, and how it's shared among the steps is unknown.", "A random 162 steps were searched again on PET-MAD alone, about three times as hard and from another seed. In rev-vdW-DF2 its top was over 0.1 eV lower (about 14% of a typical barrier) in 24, and that much higher in 11. Only 10 of the lower ones were converged saddles that lead to the products, and those were at most 0.5 eV lower.", "As a test of the program alone, VASP made r²SCAN+rVV10 single points on the same structures for 1099 steps of smaller fragments without spin. Its barriers differed from our DFT code's by a mean 0.004 eV (0.6% of their mean size), and by at most 0.03."], "outcome": "The top is a saddle that was converged on DFT's forces, with a negative curvature along its mode. DFT relaxations from its two sides gave the structures before and after it. Those could stop at 0.05 eV/Å, so either may be a shelf and no true minimum.", "top_above_the_reactants_eV": {"rev-vdW-DF2": 1.86, "r²SCAN+rVV10": 1.99, "optB88-vdW": 1.82, "RPBE": 1.85, "range": "0.17 eV, 9% of their mean size (0.17 eV without RPBE)"}, "reaction_energy_eV": {"rev-vdW-DF2": 1.5, "r²SCAN+rVV10": 1.67, "optB88-vdW": 1.48, "RPBE": 1.66, "range": "0.19 eV, 12% of their mean size (0.19 eV without RPBE)", "signs": "agree"}, "rates": {"about": "By transition-state theory, at kT/h over the highest in free energy of the top and the two sides, with no tunnelling, diffusion or count of equivalent paths. Where two fragments meet, a constant is per site, and is to be multiplied by both coverages. The adsorbate's atoms vibrate harmonically on a rigid slab, with imaginary modes and those under 50 cm⁻¹ raised to that, which understates the entropy of what is loosely bound.", "°C": [200, 300, 400], "forward": {"rev-vdW-DF2_zero_point_change_to_the_top_eV": -0.03, "rev-vdW-DF2_prefactor_over_the_top_at_300_°C_per_s": "1.1e+13", "log10_rate_constant_per_s": {"rev-vdW-DF2": [-6.6, -3.1, -0.7], "r²SCAN+rVV10": [-7.9, -4.2, -1.6], "optB88-vdW": [-6.1, -2.8, -0.4], "RPBE": [-6.5, -3.0, -0.6], "range": [1.8, 1.4, 1.2], "range_without_RPBE": [1.8, 1.4, 1.2]}}, "backward": {"rev-vdW-DF2_zero_point_change_to_the_top_eV": 0.0, "rev-vdW-DF2_prefactor_over_the_top_at_300_°C_per_s": "5.3e+12", "log10_rate_constant_per_s": {"rev-vdW-DF2": [8.9, 9.6, 10.1], "r²SCAN+rVV10": [9.4, 10.0, 10.4], "optB88-vdW": [9.1, 9.7, 10.2], "RPBE": [10.7, 11.0, 11.3], "range": [1.8, 1.4, 1.2], "range_without_RPBE": [0.5, 0.4, 0.3]}}}, "in_rev-vdW-DF2": {"apart": {"MoO2*": "Mo to 4 Mo; O to 1 Mo (×2)", "MoO*": "Mo to 4 Mo; O to 1 Mo", "O*": "O to 3 Mo"}, "along_the_path": {"before": {"eV_against_the_top_on_the_structures_mesh": -1.85, "parting_Mo1–O3_Å": 1.87, "bonded": "Mo to 4 Mo; O to 1 Mo (×2)"}, "top": {"eV_against_the_top_on_the_structures_mesh": 0.0, "parting_Mo1–O3_Å": 3.13, "bonded": "Mo to 4 Mo; O to 1 Mo (×2)"}, "after": {"eV_against_the_top_on_the_structures_mesh": -0.3, "parting_Mo1–O3_Å": 3.81, "bonded": "Mo to 4 Mo; O to 1 Mo; O to 2 Mo"}}, "at_the_top": {"bonds_to_the_slab_Å": {"Mo1–Mo(s)": [2.58, 2.66, 2.73, 2.77], "O2–Mo(s)": [2.03], "O3–Mo(s)": [1.81]}, "own_bonds_Å": {"Mo1–O2": 1.81}, "bader_charge_e": -1.28, "bader_charges_e": {"Mo1": 0.6, "O2": -0.93, "O3": -0.95}, "work_function_eV": {"clean": 4.15, "with_it": 4.24}, "d_band_centre_of_the_bonded_atoms_when_clean_eV": -0.3, "largest_move_of_a_slab_atom_Å": 0.21, "wavenumbers_cm-1": "179i 103 127 176 193 263 413 656 713", "structure_Å": "Mo1 0.00 0.00 1.51; O2 -1.31 -1.22 1.76; O3 2.36 2.05 1.32; Mo(s) -1.57 -1.47 -0.24; Mo(s) 1.49 1.54 -0.19; Mo(s) -1.41 1.46 -0.22; Mo(s) 1.34 -1.37 -0.22"}}, "run_times": ["a search for a fragment's poses with the learned potential PET-MAD (111 atoms): 895 s on 16 vCPUs (Intel Xeon).", "a search for a step's saddles with the learned potential PET-MAD (111 atoms): 2,337 s on 16 vCPUs (AMD EPYC).", "rev-vdW-DF2 search for a saddle and its ends in our DFT code, with the learned potential PET-MAD choosing the steps, 2 runs (111 atoms): 697 to 2,437 s each on 16 vCPUs (AMD EPYC, Intel Xeon).", "rev-vdW-DF2 relaxation of a slab in our DFT code (108 atoms): 56 s on 16 vCPUs (AMD EPYC).", "rev-vdW-DF2 single point on a slab in our DFT code, with a search for lower electronic states, 3 runs (108 to 111 atoms): 35 to 1,477 s each on 16 vCPUs (AMD EPYC, Intel Xeon).", "r²SCAN+rVV10 single point on a slab in our DFT code, with a search for lower electronic states, 2 runs (108 to 111 atoms): 330 to 332 s each on 16 vCPUs (Intel Xeon).", "optB88-vdW single point on a slab in our DFT code, with a search for lower electronic states, 2 runs (108 to 111 atoms): 117 to 247 s each on 16 vCPUs (AMD EPYC, Intel Xeon).", "RPBE single point on a slab in our DFT code, with a search for lower electronic states, 2 runs (108 to 111 atoms): 119 to 180 s each on 16 vCPUs (AMD EPYC, Intel Xeon).", "searches for saddles and their ends with a learned potential, and not DFT (111 atoms): 26 s on one shared H100.", "rev-vdW-DF2 force constants of an adsorbate by finite differences in our DFT code (111 atoms): 476 s on 16 vCPUs (Intel Xeon)."]}